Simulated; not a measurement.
{"formula": "CuMgVO4", "space_group": "Cmcm", "property": "Seebeck coefficient against doping and temperature", "of": {"carriers": "electrons"}, "method": {"name": "Boltzmann equation at a constant relaxation time, on HSE06's bands with spin–orbit coupling, as our own script fitted them to its levels and r²SCAN's", "program": "The DFT code and BoltzTraP2 26.3.1"}, "notes": ["BoltzTraP2 interpolated the bands from 196 k-points that symmetry leaves distinct, and misses further points near the edges by about 3 meV.", "Each mass is that of one parabolic band with as many electrons and the same conductivity or Seebeck coefficient.", "The values without an axis are for grains of all orientations side by side.", "While one sign of carrier conducts, the coefficient depends on how the relaxation time changes with energy, and not on its length. The second set of values has scattering in proportion to the density of states, which in doped crystals missed measurements by more, nearly always falling short, and sometimes had the wrong sign.", "Doping only moves the Fermi level in the static crystal's bands, which is crude at 10²¹ per cm³. Phonon drag and polarons are left out, and whether the crystal can be so doped or so heated isn't calculated.", "The remaining notes are on the crystal's structure and ground state.", "r²SCAN binds monovalent Cu in oxides too weakly against divalent Cu and the metal, by about 0.1 eV for each Cu atom in our test against measurement. So it makes Cu₂O unstable against CuO and Cu, though the real one is stable.", "r²SCAN puts Cu's and Ag's filled d levels too high, so such a compound's gap is typically 0.8 to 1.5 eV too narrow, and can close."], "caution": "Some of these results are doubtful; see the notes after them.", "values": {"net_doping_per_cm3": [1e+18, 1e+19, 1e+20, 1e+21], "seebeck_coefficient_microvolt_per_K": {"300 K": [-732, -533, -337, -156], "600 K": [-811, -612, -414, -219], "900 K": [-846, -647, -449, -251]}, "seebeck_coefficient_with_scattering_by_density_of_states_microvolt_per_K": {"300 K": [-676, -478, -283, -114], "600 K": [-784, -586, -389, -204], "900 K": [-829, -630, -432, -238]}, "seebeck_coefficient_by_axis_microvolt_per_K": {"a": {"300 K": [-699, -500, -303, -115], "600 K": [-766, -568, -370, -175], "900 K": [-824, -626, -428, -236]}, "b": {"300 K": [-708, -510, -312, -114], "600 K": [-762, -564, -365, -167], "900 K": [-840, -642, -445, -257]}, "c": {"300 K": [-749, -551, -355, -175], "600 K": [-827, -628, -430, -233], "900 K": [-850, -652, -453, -253]}}, "conductivity_over_relaxation_time_1e18_per_ohm_m_s": {"300 K": [0.0052, 0.052, 0.52, 4.9], "600 K": [0.0045, 0.045, 0.45, 4.4], "900 K": [0.0039, 0.039, 0.39, 3.8]}, "conductivity_over_relaxation_time_by_axis_1e18_per_ohm_m_s": {"a": {"300 K": [0.0042, 0.042, 0.41, 3.3], "600 K": [0.0026, 0.026, 0.26, 2.2], "900 K": [0.0019, 0.019, 0.19, 1.7]}, "b": {"300 K": [0.0016, 0.016, 0.16, 1.3], "600 K": [0.00098, 0.0098, 0.097, 0.83], "900 K": [0.00073, 0.0073, 0.072, 0.66]}, "c": {"300 K": [0.0099, 0.099, 0.99, 10], "600 K": [0.01, 0.1, 1.0, 10], "900 K": [0.0091, 0.091, 0.91, 9.0]}}, "fermi_level_above_the_conduction_band_bottom_eV": {"300 K": [-0.16, -0.1, -0.03, 0.04], "600 K": [-0.37, -0.25, -0.13, 0.0], "900 K": [-0.6, -0.42, -0.24, -0.05]}, "conductivity_mass_in_electron_masses": {"300 K": [5.4, 5.4, 5.4, 5.7], "600 K": [6.2, 6.2, 6.2, 6.5], "900 K": [7.2, 7.2, 7.2, 7.4]}, "seebeck_mass_in_electron_masses": {"300 K": [6.3, 6.3, 6.3, 6.5], "600 K": [5.8, 5.8, 5.8, 5.7], "900 K": [5.1, 5.1, 5.1, 4.9]}, "highest_power_factor_over_relaxation_time_1e10_W_per_m_K2_s": {"300 K": 12, "600 K": 21, "900 K": 24}, "doping_at_that_power_factor_per_cm3": {"300 K": 1e+21, "600 K": 1e+21, "900 K": 1e+21}, "seebeck_coefficient_at_that_power_factor_microvolt_per_K": {"300 K": -156, "600 K": -219, "900 K": -251}, "gap_of_these_bands_eV": 2.62}, "structure": {"cell": {"a": 5.7, "b": 8.624, "c": 6.246}, "sites": [["Cu", "4c", 0, 0.3362, 0.25], ["Mg", "4a", 0, 0, 0], ["V", "4c", 0, 0.6436, 0.25], ["O", "8f", 0, 0.2412, 0.5299], ["O", "8g", 0.2479, 0.0231, 0.25]], "relaxed_in": "r²SCAN", "starting_structure": "a calculated one from the Materials Project"}, "ground_state": {"method": "r²SCAN", "program": "dft", "energy_above_hull_meV_per_atom": 19, "magnetic_order": "none"}, "notes_on_the_results": {"notes": ["The electrons are so heavy that they may hop rather than move in bands, which the calculation assumes.", "The bands are r²SCAN's, corrected by a fit to HSE06's own levels at 42 k-points. Near the edges the fit misses a point that is left out of it by about 4 meV, on average.", "The bands have a gap of 2.62 eV, against a gap of 1.34 eV in r²SCAN with spin–orbit coupling.", "Within 0.3 eV of their bottom, the conduction bands have minima at Γ (one valley).", "The highest power factor is sought among the dopings of 10¹⁷ to 10²¹ per cm³ that give the coefficient the carriers' own sign, and leave the Fermi level within 0.5 eV of the gap. At 300, 600 and 900 K it is still rising at one of those limits."], "on_the_method": {"known_error": "In our only tests with gaps over 1 eV in r²SCAN, on three oxides and TiCoSb, whose gaps reach 2.2 eV, it fell short of all 14 measured coefficients, typically by a third."}}, "run_times": {"this_property": ["r²SCAN+SOC single point with band energies, 6 runs (14 atoms, 60 k-points): from 9 s (bands at 12 k-points) to 22 s (bands at 73 k-points) on 16 vCPUs (AMD EPYC), summing to 90 s.", "Gaussian-process model of a hybrid's correction to the bands, 3 runs: 2 to 3 s each on 4 vCPUs (AMD EPYC), summing to 8 s.", "HSE06+SOC single point with band energies, 2 runs (14 atoms, 36 k-points, light settings): 2.0 min (bands at 12 k-points) and 2.1 min (bands at 18 k-points) on 16 vCPUs (AMD EPYC).", "BoltzTraP2, band interpolation and Boltzmann transport (14 atoms, 12 bands, 196 irreducible k-points): 11 s on 4 vCPUs (AMD EPYC).", "BoltzTraP2, band interpolation and search for valleys (14 atoms, 12 bands, 196 irreducible k-points): 6 s on 4 vCPUs (AMD EPYC).", "Together these used 93 vCPU-minutes."]}}